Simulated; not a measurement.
{"formula": "Na2CaP2S6·8H2O", "space_group": "C2/c", "property": "point defect", "of": {"defect": "Cl on O's site", "site": ["O", "8f", 0.0818, 0.3335, 0.937]}, "method": {"name": "r²SCAN+rVV10 supercell at one k-point, searched from several starting structures in PBEsol, corrected for its size, and set against HSE06's band edges", "program": "VASP 6.6.1, with our DFT code for the band edges and the permittivity, and pydefect 0.10.1 for the correction"}, "notes": ["Charges from +1 to −1 were calculated, in a supercell of 70 atoms whose images lie 8.6 Å apart. There, at one mean-value k-point, away from Γ, VASP relaxed 14 defect structures with PBEsol, and then, with r²SCAN+rVV10, the best at each charge that the defect held. A relaxation stops, often at its first step in the second functional, once it is predicted to gain under 4 meV more in the first or 8 meV in the second, and that gain is counted. One that runs out of steps may have up to 50 meV left. The size correction (after Kumagai and Oba) uses a static permittivity of 5.4 to 5.9 by axis. Of three sites it is on the one that is lowest at a charge of +1, by 0.05 and 0.13 eV in PBEsol. Its other charges were started only there, and on another site its levels may differ. Of the four sites that O has, only three were calculated.", "Only the nearest neighbours are listed, so longer bonds may be left out.", "The remaining notes are on the crystal's structure and ground state.", "The gap in r²SCAN+rVV10 is typically 20 to 30% too narrow, by our tests."], "caution": "Some of these results are doubtful; see the notes after them.", "values": {"stable_charges": null, "transition_levels": null, "formation_energy_with_fermi_level_at_valence_band_top_eV": null, "formation_energy_with_fermi_level_in_mid_gap_eV": null}, "structure": {"cell": {"a": 14.459, "b": 9.22, "c": 14.057, "beta": 115.59}, "sites": [["Na", "4c", 0.25, 0.25, 0], ["Na", "4e", 0, 0.1712, 0.25], ["Ca", "4e", 0, 0.7468, 0.25], ["H", "8f", 0.0384, 0.3098, 0.9726], ["H", "8f", 0.0535, 0.0218, 0.9197], ["H", "8f", 0.065, 0.0359, 0.6279], ["H", "8f", 0.0838, 0.4404, 0.9403], ["H", "8f", 0.145, 0.5026, 0.7994], ["H", "8f", 0.1375, 0.4378, 0.6971], ["H", "8f", 0.199, 0.0685, 0.8273], ["H", "8f", 0.2173, 0.215, 0.7826], ["P", "8f", 0.1999, 0.2368, 0.5426], ["O", "8f", 0.0074, 0.0422, 0.6469], ["O", "8f", 0.0818, 0.3335, 0.937], ["O", "8f", 0.0952, 0.4597, 0.7338], ["O", "8f", 0.1831, 0.1727, 0.8232], ["S", "8f", 0.0642, 0.326, 0.4471], ["S", "8f", 0.1885, 0.0209, 0.5653], ["S", "8f", 0.2222, 0.1633, 0.316]], "relaxed_in": "r²SCAN+rVV10", "starting_structure": "a measured one from the Crystallography Open Database"}, "ground_state": {"method": "r²SCAN+rVV10", "program": "our DFT code", "energy_above_hull_meV_per_atom": 12, "magnetic_order": "none"}, "notes_on_the_results": {"notes": ["The band edges are HSE06's, by our DFT code, 4.5 eV apart. Aligned by the mean electrostatic potential, HSE06's valence-band top lies 0.42 eV below r²SCAN+rVV10's, and its conduction-band bottom 0.34 eV above r²SCAN+rVV10's, whose gap is 3.71 eV with the supercell's settings. Unless it is said below, a deep level stays put while those edges move, so its depth changes by that edge's shift.", "The defect's levels aren't settled, since at a charge of −1 the whole cell rearranged. Started from the same rearrangement, the perfect supercell gains nothing that matters in PBEsol, so the rearrangement is the defect's own, and reaches too far for this cell.", "The study goes on without counting those runs of the defect, so none of the numbers below is settled. As the Fermi level rises through the gap, the defect's charge goes from +1 to −1. (+1/−1) lies 2.41 eV above the valence-band top and 2.06 eV below the conduction-band bottom. It takes more than one electron at once (negative U), and there the charge 0 lies 0.27 eV higher. A missing state could only deepen the donor level.", "At a charge of +1, it has 2 H at 1.91 to 1.96 Å, where O had 2 H at 0.98 Å, and lies 0.3 Å off the site, and 2 H atoms have moved 0.9 to 1.2 Å away from the defect's site. At a charge of −1, it has 1 H at 1.92 Å, where O had 2 H at 0.98 Å (of which 1 H is now 2.54 Å away), and lies 0.4 Å off the site, and one H atom has moved 2.0 Å away from the defect's site.", "Formation energy, not settled: 1.93 eV with the Fermi level in mid-gap (−0.30 eV at the valence-band top and 0.05 eV at the conduction-band bottom), with chemical potentials, counted from the elements at 0 K, of −2.28 eV for Cl and −3.29 eV for O, in equilibrium with solid H₂S from the Materials Project, solid Na₂HPO₄ from the Materials Project, solid NaCl from the Materials Project, solid Na₄P₂S₆ from the Materials Project and solid NaH₂PO₄ from the Materials Project. By these energies the crystal can't form from H₂ and O₂ at 1000 K and 1 bar (−0.71 eV for H and −1.10 eV for O), so, of the growths that its competing phases allow, the one that needs the least of those gases is taken, whether or not it is the best. Where the energy is below zero, the defect would form until it had moved the Fermi level. These energies put the crystal 12 meV per atom above its competing phases of other formulas, which is within the functional's error, so it is taken as level with them, which narrows the chemical potentials' range or fixes them.", "At a charge of 0 the defect can capture an electron from the conduction-band bottom, which frees 2.33 eV. Its luminescence isn't settled, since its levels aren't, so these numbers are only for information. The atoms then move, by 6.6 amu^½ Å in mass-weighted distance, and give 1.35 eV to phonons, so the emission peaks at 0.98 eV. Of that relaxation, 0.22 eV is the correction for the cell's size, mostly for the ions' polarisation beyond it. The motion and its forces are only those within the cell. By the forces that set off that motion, the phonons' mean energy is 61 meV, and so the Huang–Rhys factor is 22. That makes the band 0.68 eV wide at half its height in the cold, and 0.74 eV at 300 K. The two states' parabolas cross 0.18 eV up, which is the classical barrier to capture without light. Any error in HSE06's gap passes into these energies. This capture is at the level (0/−1), 2.15 eV above the valence-band top and 2.33 eV below the conduction-band bottom. That isn't among the levels above, since the state at a charge of 0 misses being stable by 0.27 eV where it comes nearest. In that state, with one unpaired electron and 86% of the atoms' spin on two S and one P, it has 2 H at 1.92 to 2.13 Å, where O had 2 H at 0.98 Å, and lies 0.3 Å off the site, and 3 H atoms have moved 1.2 to 1.4 Å off their sites.", "At a charge of −1 at least one starting structure didn't settle, or rearranged the whole cell, and is left out."], "on_the_method": {"known_error": "Twenty donors' levels were 0.15 eV from measured ones on average, but the seven deeper than 0.1 eV were 0.4 off and the worst 1.4; formation energies were 0.5 eV off for Schottky and Frenkel pairs, nearly all in halides, and a like calculation of neutral oxygen vacancies was 0.8 eV off."}}, "run_times": {"this_property": ["Our DFT code, r²SCAN single point, 2 runs (70 atoms): 6 s (15 k-points) and 23 s (63 k-points) on 16 vCPUs (AMD EPYC).", "Our DFT code, r²SCAN single point with band energies, 4 runs (70 atoms): from 25 s (15 k-points, bands at 30 k-points) to 36 s (15 k-points, bands at 59 k-points) on 16 vCPUs, summing to 1.9 min.", "Our DFT code, HSE06 single point with band energies (70 atoms, 9 k-points, bands at 4 k-points): 3.7 min on 32 vCPUs (Intel Xeon).", "Our DFT code, r²SCAN DFPT Γ-point phonons, permittivity and Born charges with their ground state (70 atoms, 15 k-points, further k-points of its own for the field's response): 3.0 min on 16 vCPUs (Intel Xeon).", "pydefect, finite-size charge corrections, 19 runs: 2 to 3 s each on 4 vCPUs (AMD EPYC), summing to 50 s.", "Its runs, timed or not, include those on the perfect crystal, and any on an element, but not those behind its hull of competing phases."]}}